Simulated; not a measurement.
{"formula": "TlHgIrCl6", "space_group": "P312", "property": "Bader charges", "method": {"name": "r²SCAN+rVV10, with Bader's analysis of the density", "program": "our DFT code", "known_error": "In our tests on over 100 crystals, our DFT code's and VASP's mean charges of an element differed by 0.01 e in the median, and by about 0.3 e at most, in perchlorates, where our DFT code's match a calculation with all the electrons."}, "notes": ["A Bader charge is not an oxidation state: in a salt it's usually smaller, and in an alloy it also counts how the atoms share the space.", "Our own script averages the atoms' charges, and gives any maximum of the density on a bond between two like atoms of a non-metal or metalloid to those atoms.", "The values leave out spin–orbit coupling.", "The remaining notes are on the crystal's structure and ground state.", "In our tests on compounds of Rh, Ir, Pd, Pt or Au with oxygen or a halogen, the gap in r²SCAN+rVV10 was typically 30 to 50% narrower than HSE06's, which may itself be too wide.", "With spin–orbit coupling a gap in r²SCAN+rVV10 is usually too narrow, so it needn't be nearer the real one than the gap without."], "values": {"mean_charges_e": {"Tl": 0.79, "Hg": 0.9, "Ir": 1.09, "Cl": -0.46}, "mean_basin_volumes_Å3": {"Tl": 32.4, "Hg": 20.9, "Ir": 14.7, "Cl": 29.3}}, "structure": {"cell": {"a": 6.632, "c": 6.64}, "sites": [["Tl", "1a", 0, 0, 0], ["Hg", "1d", "1/3", "2/3", 0.5], ["Ir", "1f", "2/3", "1/3", 0.5], ["Cl", "6l", 0.3846, 0.0401, 0.7046]], "relaxed_in": "r²SCAN+rVV10", "starting_structure": "a calculated one from the Alexandria database"}, "ground_state": {"method": "r²SCAN+rVV10", "program": "our DFT code", "energy_above_hull_meV_per_atom": 34, "magnetic_order": "none"}, "notes_on_the_results": {"notes": ["The basins leave out 4% of the cell, where the density is under 0.001 electrons per bohr³."]}, "run_times": {"this_property": ["Our DFT code, r²SCAN+rVV10 single point with Bader charges (9 atoms, 192 k-points): 19 s on 4 vCPUs (AMD EPYC)."]}}